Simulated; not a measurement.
{"formula": "Sc4CON2", "space_group": "I4/mmm", "property": "surface energy and work function", "of": {"face": "(0 0 1)", "terminations": ["Sc2CO, with Sc2N2 at 2.27 Å beneath it as cut", "Sc2N2, with Sc2CO at 2.27 Å beneath it as cut"]}, "method": {"name": "r²SCAN on a slab", "program": "dft", "known_error": "In our r²SCAN tests, work functions were 0.2 eV too low on average and up to 0.7 (37 faces of 16 crystals), and five elements' mean surface energies within 21% of measurement; compounds' are untested."}, "notes": ["The surface stress is rough: in our test on one face of a metal, it went from 0.8 to 1.9 N/m with the mesh and the thickness.", "The cut breaks 9.8 Sc–N (2.27 Å), 4.9 Sc–C (2.23 Å) and 4.9 Sc–O (2.32 Å) bonds per nm², for the two new faces together.", "The slab's two sides differ, so its energy and stress are their means, and any pair of numbers is in the order of the terminations.", "The slab is bare and stoichiometric. A learned potential (PET-OMat) chose its cut and starting positions, from which r²SCAN relaxed it, with its middle held. A reconstruction may have been missed, and no other thickness was tried."], "caution": "The crystal's structure or ground state is in some doubt; see the notes after the results.", "values": {"mean_surface_energy_J_per_m2": 1.33, "work_function_eV": [3.44, 3.0], "mean_tensile_surface_stress_averaged_over_directions_N_per_m": 2.9, "outer_atoms_move_out_from_slab_middle_A": [{"O": -0.08, "C": -0.02, "Sc": -0.08}, {"Sc": -0.05, "N": -0.06}]}, "structure": {"cell": {"a": 4.522, "c": 9.09}, "sites": [["Sc", "4c", 0, 0.5, 0], ["Sc", "4e", 0, 0, 0.2452], ["C", "2a", 0, 0, 0], ["O", "2b", 0, 0, 0.5], ["N", "4d", 0, 0.5, 0.25]], "relaxed_in": "r²SCAN", "starting_structure": "a calculated one from the Alexandria database", "slab": {"atoms": 24, "thickness_A": 13.6, "surface_cell": {"a": 4.52, "b": 4.52, "gamma": 90.0}}}, "ground_state": {"method": "r²SCAN", "program": "dft", "energy_above_hull_meV_per_atom": 5, "magnetic_order": "none"}, "notes_on_the_results": {"notes": ["The remaining notes are on the crystal's structure and ground state.", "The ground state's bands, in r²SCAN, touch or overlap only slightly, and that functional can close a real gap."]}, "run_times": {"this_property": ["The learned potential PET-OMat, first guess at the structure, which DFT may not use (8 atoms): 12 s on 4 vCPUs (AMD EPYC).", "The learned potential PET-OMat, screening and relaxations of candidate slabs, 3 runs (at most 112 atoms): from 21 s (1 face) to 2.0 min (12 faces) on 16 vCPUs (AMD EPYC), summing to 3.0 min.", "r²SCAN relaxation in a fixed cell, 4 runs (cell with vacuum): from 20 s (24 atoms, 64 k-points, 4 steps) to 78 s (48 atoms, 32 k-points, 6 steps) on 16 vCPUs, summing to 2.3 min.", "r²SCAN single point, 6 runs: from 18 s (16 atoms, 1,224 k-points) to 47 s (40 atoms, 72 k-points, cell with vacuum) on 16 vCPUs, summing to 3.0 min.", "r²SCAN single point, 2 runs (8 atoms): 29 s (2,160 k-points) and 95 s (2,448 k-points) on 4 vCPUs.", "r²SCAN single point with band energies (48 atoms, 72 k-points, bands at 18 k-points, cell with vacuum): 66 s on 16 vCPUs (AMD EPYC).", "Together these used 2.7 vCPU-hours.", "These runs were for 4 cuts of its faces together."]}}